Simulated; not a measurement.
{"formula": "Cu2MgSnTe4", "space_group": "I-42m", "property": "point defect", "of": {"defect": "Cu vacancy"}, "method": {"name": "HSE06 supercell at one k-point, with the atoms held where r²SCAN+rVV10 left them after a search in PBEsol, and corrected for its size", "program": "VASP 6.6.1, with our DFT code for the band gap and the permittivities, and pydefect 0.10.1 for the correction", "known_error": "This sort of defect wasn't checked systematically, but donors' levels deeper than 0.1 eV were 0.3 eV from measured ones on average, and anion vacancies' 0.5 eV."}, "notes": ["A shallow level's depth isn't the hybrid's own, since the model takes its mass and permittivity from the study in r²SCAN.", "The remaining notes are on the crystal's structure and ground state.", "The ground state's two gaps alone don't show whether spin–orbit coupling has inverted the bands.", "r²SCAN+rVV10 puts Cu's and Ag's filled d levels too high, so such a compound's gap is typically 0.6 to 1.1 eV too narrow, and can close.", "With spin–orbit coupling a gap in r²SCAN+rVV10 is usually too narrow, unless the bands are inverted, so it needn't be nearer the real one than the gap without."], "caution": "Some of these results are doubtful; see the notes after them.", "structure": {"cell": {"a": 6.197, "c": 12.299}, "sites": [["Cu", "4d", 0, 0.5, 0.25], ["Mg", "2a", 0, 0, 0], ["Sn", "2b", 0, 0, 0.5], ["Te", "8i", 0.2497, 0.2497, 0.1405]], "relaxed_in": "r²SCAN+rVV10", "starting_structure": "a calculated one from the Open Quantum Materials Database"}, "values": {"host_band_gap_eV": 0.93, "stable_charges": [0, -1], "transition_levels": [{"charges": "0/-1", "above_valence_band_eV": 0.06, "below_conduction_band_eV": 0.88, "kind": "shallow acceptor"}]}, "ground_state": {"method": "r²SCAN+rVV10", "program": "our DFT code", "energy_above_hull_meV_per_atom": 28, "magnetic_order": "none"}, "notes_on_the_results": {"notes": ["Charges from +1 to −1 were calculated, in a supercell of 48 atoms whose images lie 11.6 Å apart. There, at one mean-value k-point, away from Γ, VASP relaxed six defect structures with PBEsol, and then, with r²SCAN+rVV10, the best at each charge that the defect held. A relaxation stops, often at its first step in the second functional, once it is predicted to gain under 4 meV more in the first or 8 meV in the second, and that gain is counted. One that runs out of steps may have up to 50 meV left. The size correction (after Kumagai and Oba) uses a static permittivity of 11.1 to 12.1 by axis, from our DFT code's perturbation theory with r²SCAN. That functional gives this crystal a direct gap of only 0.41 eV, so the permittivity is a rough one, from a coarse k-mesh that avoids the points of high symmetry.", "VASP then ran HSE06 on two of the defect's structures and on the perfect cell, with the atoms held. Those are the states that were stable in r²SCAN or might become so, and the hybrid hasn't tested any other charge. The valence-band top is the perfect cell's highest level, moved by r²SCAN's step from its k-point to the true top, and the gap of 0.9 eV is HSE06's by our DFT code. These values leave out spin–orbit coupling, which narrows the ground state's gap by 0.16 eV.", "As the Fermi level rises through the gap, the defect's charge goes from 0 to −1. (0/−1) is shallow: no deeper state of its hole was found, and a hydrogen-like model with a calculated band mass of 0.53 free-electron masses binds it by roughly 0.055 eV. No positive state was found to be stable in the gap.", "Counting from the valence-band top, the study from r²SCAN+rVV10's energies, in the same gap, has (0/−1) shallow, about 0.055 eV from the valence-band top by a hydrogen-like model.", "At a charge of −1, its 4 nearest Te (at first 2.57 Å away) move about 0.1 Å inwards.", "In HSE06 some of the charge is in a band at a charge of 0, so that state is left out.", "These further numbers aren't settled. A state at a charge of 0 isn't counted, since some of the charge is in a band. If it is counted, then by HSE06's own states, at 0 and −1, (0/−1) lies 0.07 eV above the valence-band top. The energy of so spread a hole depends on the cell. At its one k-point, the perfect crystal's highest filled level lies 0.12 eV below the valence-band top, and the hole gains up to 0.09 eV by exchange with itself."]}, "run_times": {"this_property": ["Our DFT code, r²SCAN single point, 2 runs (8 atoms): 11 s (144 k-points) and 16 s (36 k-points) on 4 vCPUs (AMD EPYC).", "Our DFT code, r²SCAN single point with band energies, 3 runs (8 atoms): from 10 s (75 k-points, bands at 4 k-points) to 23 s (5×5×5 k-mesh, bands at 61 k-points) on 4 vCPUs (AMD EPYC), summing to 47 s.", "Our DFT code, HSE06 single point with band energies (8 atoms, 75 k-points, bands at 2 k-points): 76 s on 16 vCPUs (AMD EPYC).", "Our DFT code, HSE06 single point (8 atoms, 75 k-points): 31 s on 16 vCPUs (AMD EPYC).", "Our DFT code, r²SCAN DFPT permittivity and Born charges with their ground state (8 atoms, 32 k-points): 6.8 min on 4 vCPUs (AMD EPYC).", "Our DFT code, r²SCAN DFPT Γ-point phonons with their ground state (8 atoms, 32 k-points): 30 min on 4 vCPUs (AMD EPYC).", "pydefect, finite-size charge corrections, 6 runs: 2 to 3 s each on 4 vCPUs, summing to 15 s.", "Its runs, timed or not, include those on the perfect crystal, and the semilocal search for the defect's structures."]}}